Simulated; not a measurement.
{"formula": "CaCr2O(PO4)2", "space_group": "Pnma", "property": "effective masses", "method": {"name": "r²SCAN+U without spin–orbit coupling or phonons, as the bare bands' conductivity masses, averaged over each edge's carriers at 300 K", "program": "The DFT code and BoltzTraP2 26.3.1"}, "notes": ["A carrier's mass is the harmonic mean over directions.", "The distance to the next band is the least at one k-point, among the states within 0.1 eV of the edge.", "A density-of-states mass is that of one band with both spins which would hold as many carriers.", "The moments are held in their order, which a real crystal may have lost at 300 K. Another order, even of nearly the same energy, can halve or double a heavy mass.", "Values are capped at 50 mₑ. A heavier mass is only rough, and the interpolation's noise can make it far too light.", "These masses can depend strongly on the U, and with the same U two codes differed by a quarter in one of our tests. Real carriers in such a crystal may hop as small polarons, which are left out.", "Coordinates of k are in the reciprocal axes of the conventional cell.", "The remaining notes are on the crystal's structure and ground state.", "In our tests on oxides, the gap in r²SCAN with a U missed measured ones by 0.5 eV on average, and was about as often too wide as too narrow.", "r²SCAN+U can choose the wrong magnetic order, or give one to a crystal that really has none."], "caution": "Some of these results are doubtful; see the notes after them.", "structure": {"cell": {"a": 14.172, "b": 6.358, "c": 7.235}, "sites": [["Ca", "4c", 0.218, 0.25, 0.1098], ["Cr", "4a", 0, 0, 0], ["Cr", "4c", 0.1231, 0.25, 0.648], ["P", "4c", 0.3109, 0.25, 0.6103], ["P", "4c", 0.4324, 0.25, 0.135], ["O", "4c", 0.0058, 0.25, 0.5127], ["O", "4c", 0.0578, 0.25, 0.8763], ["O", "4c", 0.2375, 0.25, 0.4522], ["O", "4c", 0.2477, 0.25, 0.7845], ["O", "4c", 0.4813, 0.25, 0.3291], ["O", "8d", 0.1271, 0.5522, 0.1089], ["O", "8d", 0.1346, 0.5603, 0.6286]], "relaxed_in": "r²SCAN+U (U = 1 eV on Cr)", "starting_structure": "a calculated one from the Materials Project"}, "values": {"electron_mass_mₑ": 7.7, "electron_masses_by_direction_mₑ": {"along b": 2.8, "along c": 42, "along a": "over 50"}, "electron_density_of_states_mass_mₑ": 5.7, "effective_density_of_conduction_states_at_300_K_per_cm3": 3.4e+20, "conduction_bottom_at": "Γ", "distance_to_the_next_conduction_band_of_its_spin_eV": 0.0, "distance_to_the_conduction_bottom_of_the_other_spin_eV": 0.84, "hole_mass_mₑ": 10, "hole_masses_by_direction_mₑ": {"along b": 3.7, "along c": "over 50", "along a": "over 50"}, "hole_density_of_states_mass_mₑ": 9.1, "effective_density_of_valence_states_at_300_K_per_cm3": 6.9e+20, "valence_top_at": "zone-boundary point k = (0.5, 0, 0.5)", "distance_to_the_next_valence_band_of_its_spin_eV": 0.0, "distance_to_the_valence_top_of_the_other_spin_eV": 1.55}, "ground_state": {"method": "r²SCAN+U", "program": "dft", "energy_above_hull_meV_per_atom": 0, "magnetic_order": "ferromagnetic", "kind_of_order_is_decided_in_this_method": false}, "notes_on_the_results": {"notes": ["Electrons, whose edge lies at Γ: 2.82 mₑ along b, 42.2 along c and 79 along a, with a harmonic mean of 7.66. Their density-of-states mass, that of one band with both spins which would hold as many carriers as all their valleys do, is 5.68 mₑ. At the edge's own wavevector, the next band of its spin lies 0.02 eV higher. Among the states within 0.1 eV of the edge, that vertical distance falls to zero. The other spin's edge lies about 0.84 eV higher.", "The valence band comes within 0.02 eV of its top at Γ too.", "Holes, whose edge lies at the zone-boundary point k = (0.5, 0, 0.5): 3.67 mₑ along b, 130 along c and 170 along a, with a harmonic mean of 10.5. Their band comes within 0.02 eV of that edge at Γ, where the gap counts as direct. Their density-of-states mass, that of one band with both spins which would hold as many carriers as all their valleys do, is 9.15 mₑ. Two bands of one spin meet at the edge, to within 5 meV. The other spin's edge lies about 1.55 eV lower.", "The gap of these bands, 2.21 eV, is well under HSE06's, 3.81, but HSE06 can overstate the gaps of such compounds, so either may be the nearer.", "The remaining notes are on the crystal's structure and ground state.", "The magnetic order is undecided, since the lowest states are too close to rank with confidence."], "on_the_method": {"known_error": "We have no test on magnets or on bands as narrow as its electrons' and holes', whose masses depend strongly on the functional and the U, and whose real carriers often hop as small polarons."}}, "run_times": {"this_property": ["r²SCAN+U single point with band energies, 8 runs (56 atoms, 64 k-points, spin-polarised): from 52 s (bands at 2 k-points) to 4.5 min (bands at 160 k-points) on 16 vCPUs (AMD EPYC), summing to 22 min.", "BoltzTraP2, band interpolation and Boltzmann transport (56 atoms, 10 bands, 199 irreducible k-points): 5 s on 4 vCPUs (AMD EPYC).", "Together these used 5.8 vCPU-hours."]}}